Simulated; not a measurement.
{"series": "Ions by the loss of H from MH3(PMe3), in the gas", "what_changes": "the central atom, M", "about": "These values are gathered from the members' own records, and the series may have further members that aren't given here. A pair of members is compared in the methods that have both. The methods disagree on it if two put it in opposite orders, each by more than any stated margin, and it's otherwise too close to tell if one is within that margin. Signs are counted likewise. A percentage is null where the mean size is within the margin. Agreement between methods doesn't show that they're right.", "quantities": [{"quantity": "the threshold at 0 K of dissociative attachment, with the electron on what is lost, in eV", "methods_and_checks": ["A threshold is the least energy that an electron has to bring for the parts at rest, with no barrier or resonance calculated, and a negative one means that the step gives out energy. Single points in PySCF, in a triple-zeta basis with diffuse functions (quadruple zeta for CCSD(T)), on ωB97X-D3(BJ) structures, with a shared spin–orbit shift and, unless the value is vertical, zero-point energy. A member may never have been made. Each ion has the lowest form that any start reached. Other isomers weren't searched for, and may lie lower. Thresholds of attachment aren't checked against measurements."], "members": [{"member": "e⁻ + BH3(PMe3) → BH2(PMe3) + H⁻", "ωB97M-V": 3.22, "PBE0-D3(BJ)": 3.21, "r²SCAN-D4": 3.07, "B2GP-PLYP-D3(BJ)": 3.36, "CCSD(T)": 3.2}, {"member": "e⁻ + AlH3(PMe3) → AlH2(PMe3) + H⁻", "ωB97M-V": 2.92, "PBE0-D3(BJ)": 2.8, "r²SCAN-D4": 2.72, "B2GP-PLYP-D3(BJ)": 3.03, "CCSD(T)": 2.86}, {"member": "e⁻ + GaH3(PMe3) → GaH2(PMe3) + H⁻", "ωB97M-V": 2.69, "PBE0-D3(BJ)": 2.72, "r²SCAN-D4": 2.64, "B2GP-PLYP-D3(BJ)": 2.87, "CCSD(T)": 2.73}, {"member": "e⁻ + InH3(PMe3) → InH2(PMe3) + H⁻", "ωB97M-V": 2.39, "PBE0-D3(BJ)": 2.41, "r²SCAN-D4": 2.32, "B2GP-PLYP-D3(BJ)": 2.54, "CCSD(T)": 2.4}], "agreement": {"margin": 0.05, "all methods": {"on_each_member's_sign": {"agree": 4, "disagree": 0}, "on_each_pair's_order": {"agree": 6, "disagree": 0}}, "PBE0-D3(BJ) against ωB97M-V": {"on_each_member's_sign": {"agree": 4, "disagree": 0}, "on_each_pair's_order": {"agree": 6, "disagree": 0}, "mean_difference": -0.02, "mean_absolute_difference_as_percent_of_the_mean_size": 1.6, "mean_absolute_difference_in_changes_between_members_as_percent_of_their_mean_size": 17.6}, "r²SCAN-D4 against ωB97M-V": {"on_each_member's_sign": {"agree": 4, "disagree": 0}, "on_each_pair's_order": {"agree": 6, "disagree": 0}, "mean_difference": -0.118, "mean_absolute_difference_as_percent_of_the_mean_size": 4.2, "mean_absolute_difference_in_changes_between_members_as_percent_of_their_mean_size": 19.5}, "B2GP-PLYP-D3(BJ) against ωB97M-V": {"on_each_member's_sign": {"agree": 4, "disagree": 0}, "on_each_pair's_order": {"agree": 6, "disagree": 0}, "mean_difference": 0.145, "mean_absolute_difference_as_percent_of_the_mean_size": 5.2, "mean_absolute_difference_in_changes_between_members_as_percent_of_their_mean_size": 8.1}, "CCSD(T) against ωB97M-V": {"on_each_member's_sign": {"agree": 4, "disagree": 0}, "on_each_pair's_order": {"agree": 6, "disagree": 0}, "mean_difference": -0.0075, "mean_absolute_difference_as_percent_of_the_mean_size": 1.2, "mean_absolute_difference_in_changes_between_members_as_percent_of_their_mean_size": 12.1}}}, {"quantity": "the threshold at 0 K of dissociative ionisation, in eV", "methods_and_checks": ["A threshold is the least energy that an electron has to bring for the parts at rest, with no barrier or resonance calculated, and a negative one means that the step gives out energy. Single points in PySCF, in a triple-zeta basis with diffuse functions (quadruple zeta for CCSD(T)), on ωB97X-D3(BJ) structures, with a shared spin–orbit shift and, unless the value is vertical, zero-point energy. A member may never have been made. Each ion has the lowest form that any start reached. Other isomers weren't searched for, and may lie lower. The check that follows covers only the members that are marked as within it. On 16 measured thresholds of dissociative ionisation (of halomethanes, three hydrides and three carbonyls), ωB97M-V is off by a mean of 0.25 eV (2.1%), which passes the limit of 3% that was set beforehand, as do its trends."], "members": [{"member": "e⁻ + BH3(PMe3) → BH2(PMe3)⁺ + H + 2 e⁻", "ωB97M-V": 9.74, "PBE0-D3(BJ)": 9.7, "r²SCAN-D4": 9.77, "B2GP-PLYP-D3(BJ)": 9.58, "CCSD(T)": 9.73}, {"member": "e⁻ + AlH3(PMe3) → AlH2(PMe3)⁺ + H + 2 e⁻", "ωB97M-V": 8.83, "PBE0-D3(BJ)": 8.72, "r²SCAN-D4": 8.83, "B2GP-PLYP-D3(BJ)": 8.71, "CCSD(T)": 8.86}, {"member": "e⁻ + GaH3(PMe3) → GaH2(PMe3)⁺ + H + 2 e⁻", "ωB97M-V": 8.67, "PBE0-D3(BJ)": 8.55, "r²SCAN-D4": 8.69, "B2GP-PLYP-D3(BJ)": 8.56, "CCSD(T)": 8.73}, {"member": "e⁻ + InH3(PMe3) → InH2(PMe3)⁺ + H + 2 e⁻", "ωB97M-V": 8.38, "PBE0-D3(BJ)": 8.22, "r²SCAN-D4": 8.34, "B2GP-PLYP-D3(BJ)": 8.23, "CCSD(T)": 8.41}], "agreement": {"margin": 0.05, "all methods": {"on_each_member's_sign": {"agree": 4, "disagree": 0}, "on_each_pair's_order": {"agree": 6, "disagree": 0}}, "PBE0-D3(BJ) against ωB97M-V": {"on_each_member's_sign": {"agree": 4, "disagree": 0}, "on_each_pair's_order": {"agree": 6, "disagree": 0}, "mean_difference": -0.107, "mean_absolute_difference_as_percent_of_the_mean_size": 1.2, "mean_absolute_difference_in_changes_between_members_as_percent_of_their_mean_size": 8.7}, "r²SCAN-D4 against ωB97M-V": {"on_each_member's_sign": {"agree": 4, "disagree": 0}, "on_each_pair's_order": {"agree": 6, "disagree": 0}, "mean_difference": 0.0025, "mean_absolute_difference_as_percent_of_the_mean_size": 0.3, "mean_absolute_difference_in_changes_between_members_as_percent_of_their_mean_size": 5.4}, "B2GP-PLYP-D3(BJ) against ωB97M-V": {"on_each_member's_sign": {"agree": 4, "disagree": 0}, "on_each_pair's_order": {"agree": 6, "disagree": 0}, "mean_difference": -0.135, "mean_absolute_difference_as_percent_of_the_mean_size": 1.5, "mean_absolute_difference_in_changes_between_members_as_percent_of_their_mean_size": 4.2}, "CCSD(T) against ωB97M-V": {"on_each_member's_sign": {"agree": 4, "disagree": 0}, "on_each_pair's_order": {"agree": 6, "disagree": 0}, "mean_difference": 0.0275, "mean_absolute_difference_as_percent_of_the_mean_size": 0.4, "mean_absolute_difference_in_changes_between_members_as_percent_of_their_mean_size": 5.0}}}, {"quantity": "the threshold at 0 K of dissociative attachment, with the electron on what remains, in eV", "methods_and_checks": ["A threshold is the least energy that an electron has to bring for the parts at rest, with no barrier or resonance calculated, and a negative one means that the step gives out energy. Single points in PySCF, in a triple-zeta basis with diffuse functions (quadruple zeta for CCSD(T)), on ωB97X-D3(BJ) structures, with a shared spin–orbit shift and, unless the value is vertical, zero-point energy. A member may never have been made. Each ion has the lowest form that any start reached. Other isomers weren't searched for, and may lie lower. Thresholds of attachment aren't checked against measurements."], "members": [{"member": "e⁻ + BH3(PMe3) → BH2(PMe3)⁻ + H", "ωB97M-V": 4.02, "PBE0-D3(BJ)": 3.91, "r²SCAN-D4": 3.88, "B2GP-PLYP-D3(BJ)": 3.93, "CCSD(T)": 3.88}, {"member": "e⁻ + AlH3(PMe3) → AlH2(PMe3)⁻ + H", "ωB97M-V": 3.07, "PBE0-D3(BJ)": 2.93, "r²SCAN-D4": 2.97, "B2GP-PLYP-D3(BJ)": 3.14, "CCSD(T)": 3.02}, {"member": "e⁻ + GaH3(PMe3) → GaH2(PMe3)⁻ + H", "ωB97M-V": 2.76, "PBE0-D3(BJ)": 2.71, "r²SCAN-D4": 2.72, "B2GP-PLYP-D3(BJ)": 2.82, "CCSD(T)": 2.77}, {"member": "e⁻ + InH3(PMe3) → InH2(PMe3)⁻ + H", "ωB97M-V": 2.21, "PBE0-D3(BJ)": 2.14, "r²SCAN-D4": 2.13, "B2GP-PLYP-D3(BJ)": 2.17, "CCSD(T)": 2.15}], "agreement": {"margin": 0.05, "all methods": {"on_each_member's_sign": {"agree": 4, "disagree": 0}, "on_each_pair's_order": {"agree": 6, "disagree": 0}}, "PBE0-D3(BJ) against ωB97M-V": {"on_each_member's_sign": {"agree": 4, "disagree": 0}, "on_each_pair's_order": {"agree": 6, "disagree": 0}, "mean_difference": -0.0925, "mean_absolute_difference_as_percent_of_the_mean_size": 3.1, "mean_absolute_difference_in_changes_between_members_as_percent_of_their_mean_size": 5.4}, "r²SCAN-D4 against ωB97M-V": {"on_each_member's_sign": {"agree": 4, "disagree": 0}, "on_each_pair's_order": {"agree": 6, "disagree": 0}, "mean_difference": -0.09, "mean_absolute_difference_as_percent_of_the_mean_size": 3.0, "mean_absolute_difference_in_changes_between_members_as_percent_of_their_mean_size": 5.6}, "B2GP-PLYP-D3(BJ) against ωB97M-V": {"on_each_member's_sign": {"agree": 4, "disagree": 0}, "on_each_pair's_order": {"agree": 6, "disagree": 0}, "mean_difference": 0.0, "mean_absolute_difference_as_percent_of_the_mean_size": 2.2, "mean_absolute_difference_in_changes_between_members_as_percent_of_their_mean_size": 10.1}, "CCSD(T) against ωB97M-V": {"on_each_member's_sign": {"agree": 4, "disagree": 0}, "on_each_pair's_order": {"agree": 6, "disagree": 0}, "mean_difference": -0.06, "mean_absolute_difference_as_percent_of_the_mean_size": 2.2, "mean_absolute_difference_in_changes_between_members_as_percent_of_their_mean_size": 8.0}}}]}